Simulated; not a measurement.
{"formula": "BaPt3Ga5", "space_group": "Cmcm", "property": "electric field gradients and quadrupole couplings", "method": {"name": "r²SCAN", "program": "dft", "known_error": "These runs use's own PAW data, which differ from the ground state's."}, "notes": ["The gradients are for atoms at rest. Vzz is the tensor's principal value of largest size. A coupling is the size of eQVzz/h, for the isotope's tabulated quadrupole moment Q (Stone, IAEA, INDC(NDS)-0833, 2021). A site's number counts its element's sites in the structure's order.", "Spin–orbit coupling is left out, which can move the gradients at and beside Pt. In our tests it moved some heavy elements' by next to nothing, and Bi's in Bi₂Se₃ by over half."], "caution": "Some of these results are doubtful; see the notes after them.", "structure": {"cell": {"a": 4.196, "b": 12.92, "c": 12.929}, "sites": [["Ba", "4c", 0, 0.1713, 0.25], ["Pt", "4c", 0, 0.8863, 0.25], ["Pt", "8f", 0, 0.3884, 0.5319], ["Ga", "4a", 0, 0, 0], ["Ga", "8f", 0, 0.2001, 0.5657], ["Ga", "8f", 0, 0.4527, 0.1531]], "relaxed_in": "r²SCAN", "starting_structure": "a calculated one from the Alexandria database"}, "values": {"sites": {"Ba": {"Vzz_1e21_V_per_m2": 0.54, "asymmetry": 0.86, "isotope": "137Ba", "quadrupole_coupling_size_MHz": 3.1, "highest_NQR_line_MHz": 1.73}, "Pt1": {"Vzz_1e21_V_per_m2": 13.2, "asymmetry": 0.11, "Vzz_axis": "along b"}, "Pt2": {"Vzz_1e21_V_per_m2": -9.58, "asymmetry": 0.36, "Vzz_axis": "towards a neighbouring Ga"}, "Ga1": {"Vzz_1e21_V_per_m2": 16.0, "asymmetry": 0.23, "isotope": "69Ga", "quadrupole_coupling_size_MHz": 66.2, "highest_NQR_line_MHz": 33.4}, "Ga2": {"Vzz_1e21_V_per_m2": -7.3, "asymmetry": 0.34, "isotope": "69Ga", "quadrupole_coupling_size_MHz": 30.2, "highest_NQR_line_MHz": 15.4}, "Ga3": {"Vzz_1e21_V_per_m2": -4.14, "asymmetry": 0.36, "isotope": "69Ga", "quadrupole_coupling_size_MHz": 17.1, "highest_NQR_line_MHz": 8.74}}}, "ground_state": {"method": "r²SCAN", "program": "dft", "energy_above_hull_meV_per_atom": 26, "magnetic_order": "none"}, "notes_on_the_results": {"notes": ["At Pt1, a coarser mesh of k-points changes the gradient by 5%.", "By Löwdin's projections in the DFT code, Pt1's d orbitals hold 9.06 electrons, and dxy + dx²−y² − (dxz + dyz)/2 − dz² is −0.12, with z along the axis of Vzz; Pt2's d orbitals hold 8.99 electrons, and dxy + dx²−y² − (dxz + dyz)/2 − dz² is +0.05, with z along the axis of Vzz. These counts move charge from anions to cations, so they compare only between sites with like neighbours, and to about 0.03 electron. A positive imbalance makes Vzz more positive, but uneven p orbitals, which aren't counted, often outweigh it.", "The gradient at Pt1 and Pt2 is what is left of large parts that cancel.", "At Ba, Ga1, Ga2 and Ga3, a coarser mesh of k-points may change the gradient by up to a quarter, or by 0.04 × 10²¹ V/m² where it is small.", "We haven't compared a gradient at Pt1 and Pt2 with measurement, so the known error doesn't cover it.", "Where the asymmetry is near 1, Vzz's sign and axis say little."]}, "run_times": {"this_property": ["r²SCAN single point with electric field gradients (18 atoms, 576 k-points): 2.6 min on 4 vCPUs (Intel Xeon).", "r²SCAN single point with electric field gradients on a coarser k-mesh as a check (18 atoms, 288 k-points): 1.9 min on 4 vCPUs (Intel Xeon).", "r²SCAN single point (18 atoms, 288 k-points): 35 s on 16 vCPUs (AMD EPYC).", "Together these used 27 vCPU-minutes."]}}